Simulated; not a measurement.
{"formula": "Ca2Au6Zn9", "space_group": "P6/mmm", "property": "plasma frequency and Fermi velocity", "method": {"name": "r²SCAN", "program": "The DFT code and BoltzTraP2 26.3.1", "known_error": "In our tests on 28 metals, its plasma frequencies missed the measured ones by 13% in the median and were mostly too high, most of all in the magnets Fe and FeSn, at 1.7 and 2.6 times the measured."}, "caution": "Some of these results are doubtful; see the notes after them.", "structure": {"cell": {"a": 5.373, "c": 12.981}, "sites": [["Ca", "2e", 0, 0, 0.3386], ["Au", "2c", "1/3", "2/3", 0], ["Au", "4h", "1/3", "2/3", 0.3298], ["Zn", "3g", 0.5, 0, 0.5], ["Zn", "6i", 0.5, 0, 0.162]], "relaxed_in": "r²SCAN", "starting_structure": "a calculated one from the Alexandria database"}, "values": {"plasma_frequency_eV": null, "rms_fermi_velocity_1e5_m_per_s": null, "resistivity_times_mean_free_path_1e-16_ohm_m2": null}, "ground_state": {"method": "r²SCAN", "program": "dft", "energy_above_hull_meV_per_atom": 81, "magnetic_order": "none"}, "notes_on_the_results": {"notes": ["The sums over the Fermi surface are at 300 K, without spin–orbit coupling. The plasma frequency is Drude's, unscreened. All electrons are taken to have one mean free path λ, which isn't calculated. Correlations that make electrons heavier are left out. The figures below failed a check, so they are only a guide, and aren't given as values.", "The plasma frequency is 4.73 eV in the ab plane and 6.13 along c, with a root mean square of 5.24. The root-mean-square velocity is 7.45 × 10⁵ m/s. On their own k-mesh, these sums have 0.36 states per eV and atom at the Fermi level.", "The resistivity times λ is 16.4 × 10⁻¹⁶ Ω m² in the ab plane and 11.5 along c, with a harmonic mean of 14.3.", "These figures aren't quite converged: between the two densest k-meshes that were used, the lowest, the middle and the highest plasma frequency differ by 0.04, 0.04 and 0.33 eV, and their root mean square by 3%.", "These figures fail our check of the slopes at some points, where the interpolated ones are about 10% too shallow."]}, "run_times": {"this_property": ["r²SCAN single point with band energies, 36 runs (17 atoms, 192 k-points): from 6 s (bands at 36 k-points) to 1.7 min (bands at 937 k-points) on 16 vCPUs, summing to 43 min.", "BoltzTraP2, band interpolation and Boltzmann transport, 6 runs (17 atoms): from 8 s (6 bands, 36 irreducible k-points) to 70 s (7 bands, 2,387 irreducible k-points) on 4 vCPUs (AMD EPYC), summing to 2.0 min.", "BoltzTraP2, band interpolation and Boltzmann transport, 2 runs (17 atoms, 7 bands): 4.2 min (6,300 irreducible k-points) and 22 min (13,110 irreducible k-points) on 32 vCPUs.", "Together these used 26 vCPU-hours."]}}